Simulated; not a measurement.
{"formula": "In2Te3", "space_group": "Cm", "property": "relaxed structure and formation energy", "method": {"name": "r²SCAN+rVV10", "program": "dft", "known_error": "On layered crystals in our tests, it missed measured formation enthalpies by 0.08 eV per atom and volumes by 1.9% on average. Its competing phases and elements may have used any of our builds. Put on one zero, their energies agreed within 0.13 meV per atom in nine of ten, but about one magnetic run in fifty ended in another state."}, "notes": ["A learned potential took the relaxation's first steps, and DFT finished it. No distortion of lower symmetry was looked for, except any that an order of spins or orbitals brings, so the crystal may be unstable against one.", "The values with spin–orbit coupling rest on a further run, with no atom moved. All the others leave it out.", "The hull is built from a list of measured and predicted phases of these elements, in the same method. Most of those were relaxed by a learned potential and then loosely by DFT, which in a few left the potential's cell as it was.", "A label such as In1 counts that element's sites, in the structure's order.", "The formation energy is relative to fcc In and trigonal Te.", "With spin–orbit coupling a gap in r²SCAN+rVV10 is usually too narrow, so it needn't be nearer the real one than the gap without."], "caution": "Some of these results are doubtful; see the notes after them.", "structure": {"cell": {"a": 7.548, "b": 4.26, "c": 10.319, "beta": 87.28}, "sites": [["In", "2a", 0, 0, 0], ["In", "2a", 0.2747, 0, 0.5891], ["Te", "2a", -0.0414, 0, 0.4523], ["Te", "2a", 0.4959, 0, 0.8009], ["Te", "2a", 0.6729, 0, 0.1419]], "relaxed_in": "r²SCAN+rVV10", "before_relaxation": {"source": "a calculated one from the Alexandria database", "space_group": "Cm", "cell": {"a": 7.745, "b": 4.335, "c": 10.873, "beta": 92.23}, "sites": [["In", "2a", 0, 0, 0], ["In", "2a", 0.3334, 0, 0.582], ["Te", "2a", 0.0017, 0, 0.4556], ["Te", "2a", 0.5051, 0, 0.8134], ["Te", "2a", 0.6924, 0, 0.1345]]}}, "values": {"formation_energy_eV_per_atom": -0.38, "energy_above_hull_meV_per_atom": 39, "cohesive_energy_eV_per_atom": 2.94, "band_gap_eV": 0.43, "gap_is_direct": false, "least_direct_gap_eV": 0.86, "density_g_per_cm3": 6.14, "volume_Å3_per_atom": 33.15, "magnetic_order": "none", "formation_energy_with_spin_orbit_eV_per_atom": -0.377, "band_gap_with_spin_orbit_eV": 0.3, "least_direct_gap_with_spin_orbit_eV": 0.8, "dimensions_of_bonding": 2, "is_polar": true, "nearest_neighbours_Å": {"In–Te": 2.81}, "neighbours": {"In1": "5 Te (1 at 2.81, 2 at 2.93 and 2 at 2.96 Å) [InTe₅ square pyramid]", "In2": "6 Te (4 at 2.81 to 2.88 and 2 at 3.65 Å)", "Te1": "3 In (1 at 2.83 and 2 at 2.88 Å)", "Te2": "5 In (1 at 2.81, 2 at 2.96 and 2 at 3.65 Å)", "Te3": "3 In (1 at 2.81 and 2 at 2.93 Å)"}, "lowest_mixture_of_other_formulas": [{"formula": "In7Te10", "space_group": "R32", "share_of_atoms": 0.907, "formation_energy_eV_per_atom": -0.424, "structure_is_from": "the Materials Project"}, {"formula": "In2Te5", "space_group": "I4/m", "share_of_atoms": 0.093, "formation_energy_eV_per_atom": -0.309, "structure_is_by_analogy": true}], "energy_above_that_mixture_meV_per_atom": 33}, "measured": ["Measured on In2Te3 (ZnS type, F-43m): band gap 1.02 eV (298 K).", "Measured on In2Te3 (F-43m): band gap 1.2 eV.", "Measured on In2Te3 (F-43m): band gap 1.0 eV (298 K).", "Measured on In2Te3 (F-43m): cohesive energy 2.72 eV per atom (heats of formation).", "Measured on In2Te3 (fcc, F-43m): density 5.78 g/cm³.", "Measured on In2Te3 (β, sphalerite, F-43m): density 5.73 g/cm³.", "Measured on In2Te3 (F-43m): density 5.78 g/cm³ (300 K).", "Measured on In2Te3 (F-43m): formation enthalpy -191.7 kJ/mol.", "Measured on In2Te3 (F-43m): formation enthalpy -192 kJ/mol, or -0.398 eV/atom.", "Measured on In2Te3 (F-43m): formation enthalpy -47.4 kcal/mol (298 K, combustion calorimetry).", "Measured on In2Te3 (F-43m): smallest direct gap 1.14 eV (298 K).", "Measured on In2Te3 (F-43m): volume 35.18 Å³/atom (diffraction)."], "notes_on_the_results": {"notes": ["With a gap as narrow as this crystal's, r²SCAN+rVV10 can put the wrong valley lowest, as it does in Ge.", "In a separate calculation of its elastic constants at 0 K, a strain lowered the structure's energy, so it came out mechanically unstable. These values are for it undistorted.", "The crystal's relaxation moved far from the starting structure.", "Through its 5 Te, In1 shares edges with 3 In, and corners with 8 In (In–Te–In 98 to 144°). Through its 6 Te, In2 shares edges with 7 In, and corners with 4 In (In–Te–In 124 to 144°).", "The strongest bonds, judged by their lengths, form layers, and the shortest contact between those is Te–Te at 3.95 Å.", "The crystal lies 39 meV per atom above another structure of this formula, one from our own calculations in space group Cc. That structure has a formation energy of −0.420 eV per atom and 36.0 Å³ per atom, and is listed with 10 atoms in its primitive cell. On its own mesh of k-points, that structure's gap is 1.0 eV in r²SCAN+rVV10 (a full calculation, which looks between those k-points, may find it up to 1 eV narrower, or closed).", "No moments survive from a start with parallel spins.", "The band gap is indirect, from a point near k = (0.26, 0.1, −0.05) to the zone-boundary point k = (1, 0, 0). The least direct gap lies at Γ. Here k is in the reciprocal axes of the conventional cell.", "In r²SCAN+rVV10, a gap as narrow as this crystal's is often half the real one, or less."]}, "run_times": {"relaxation_and_ground_state": ["The learned potential PET-MAD, first guess at the structure, which DFT may not use (5 atoms): 9 s on 4 vCPUs (Intel Xeon).", "r²SCAN+rVV10 single point, 2 runs (5 atoms): 8 s (72 k-points) and 13 s (60 k-points, spin-polarised) on 4 vCPUs (AMD EPYC).", "r²SCAN+rVV10 relaxation, 2 runs (5 atoms): 15 s (243 k-points, 5 steps) and 16 s (120 k-points, 10 steps) on 16 vCPUs (AMD EPYC).", "r²SCAN+rVV10 single point with band energies (5 atoms, 128 k-points, bands at 217 k-points): 9 s on 16 vCPUs (AMD EPYC).", "r²SCAN+rVV10 single point with band energies, 2 runs (5 atoms, 128 k-points): 15 s (bands at 44 k-points) and 15 s (bands at 15 k-points) on 4 vCPUs (AMD EPYC).", "r²SCAN+rVV10+SOC single point with band energies, 2 runs (5 atoms, 72 k-points): 7 s (with a search for the band edges over many further k-points) and 9 s (bands at 10 k-points) on 16 vCPUs (AMD EPYC).", "Together these used 19 vCPU-minutes."]}}